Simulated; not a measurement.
{"formula": "Li4HfVO6", "space_group": "C2", "property": "magnetic ground state among collinear orders", "method": {"name": "r²SCAN+U (U = 1 eV on V)", "program": "dft", "known_error": "On oxides and halides with a U in our tests, it told rightly whether a magnet has a net moment or is an antiferromagnet in 158 of 184, missed measured ordered moments by 0.3 μB on average, and gave an order to 10 of 11 that really have none. Its competing phases and elements may have used any of our builds. Put on one zero, their energies agreed within 0.13 meV per atom in nine of ten, but about one magnetic run in fifty ended in another state."}, "notes": ["The moments are spins alone, and a site's is that within a sphere whose radius is about 0.4 of its atom's shortest bond.", "A label such as O2 counts that element's sites, in the structure's order.", "The values with spin–orbit coupling rest on a further run, with no atom moved and the spins started along c. All the others leave it out.", "A U can give moments to a compound with one d electron that really has none, as it does the metal SrVO₃, and VO₂, whose ions really pair."], "caution": "Some of these results are doubtful; see the notes after them.", "structure": {"cell": {"a": 5.14, "b": 9.017, "c": 5.086, "beta": 108.63}, "sites": [["Li", "2a", 0, 0, 0], ["Li", "2a", 0, 0.3117, 0], ["Li", "2a", 0, 0.6778, 0], ["Li", "2b", 0, 0.1572, 0.5], ["Hf", "2b", 0, 0.4979, 0.5], ["V", "2b", 0, 0.8271, 0.5], ["O", "4c", 0.227, 0.6652, 0.7391], ["O", "4c", 0.2315, 0.8307, 0.2786], ["O", "4c", 0.2407, 0.9787, 0.733]], "relaxed_in": "r²SCAN+U (U = 1 eV on V)", "starting_structure": "a calculated one from the Open Quantum Materials Database"}, "values": {"magnetic_order": "antiferromagnetic", "kind_of_order_is_decided_in_this_method": false, "net_moment_μB_per_formula_unit": 0.0, "site_moments_μB": {"V": [0.78, -0.78], "O2": [0.03, -0.03]}, "with_spin_orbit": {"sizes_of_spin_moments_μB": {"V": 0.78}}, "without_it_on_the_same_k_points": {"sizes_of_spin_moments_μB": {"V": 0.78}}, "list_of_orders": [{"order": "the ground state's order (spins opposed in all of the V–V pairs at 5.09 Å, none at 5.14 Å and none at 5.19 Å)", "energy_meV_per_magnetic_atom": -0.4}, {"order": "spins opposed in none of the V–V pairs at 5.09 Å, all at 5.14 Å and half at 5.19 Å", "energy_meV_per_magnetic_atom": -0.1}, {"order": "parallel spins", "energy_meV_per_magnetic_atom": 0}, {"order": "spins opposed in all of the V–V pairs at 5.09 Å, none at 5.14 Å and all at 5.19 Å", "energy_meV_per_magnetic_atom": 0.2}]}, "ground_state": {"method": "r²SCAN+U", "program": "dft", "energy_above_hull_meV_per_atom": 46}, "notes_on_the_results": {"notes": ["By their coarse meshes of k-points, the list's energies can be several meV off.", "The lowest orders that were compared lie within 1 meV per magnetic atom of each other, so in this method the crystal would order only below about 10 K, if at all, unless other pairs of spins couple more strongly.", "The magnetic order is undecided, since the lowest states are too close to rank with confidence. One of them has a net moment of 1.0 μB per formula unit, and the values are for another. Spins are opposed in all of the V–V pairs at 5.09 Å and in none at 5.14 Å. The spins form alternating (001) layers, 4.8 Å apart.", "This is the lowest state found from seven collinear starts. The list's distances and energies, per V, are from rougher runs with fewer k-points, on the structure relaxed from parallel spins. With the full k-points, and relaxed only where that promised a gain, this state lies 0.4 meV per V below parallel spins. Relaxing this order promised next to no gain, so its structure is the one to which the parallel start relaxed. The gap depends on the order: in r²SCAN+U and on the same k-points, another state, with a net moment of 1.0 μB per formula unit, has a gap that is 0.14 eV narrower. The list leaves out further states, from +0.5 up.", "The electrons with a U may settle in several states, and this is the lowest that a search found in this cell."]}}